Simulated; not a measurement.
{"formula": "TlIn2F7", "space_group": "Cmmm", "property": "effective masses", "method": {"name": "r²SCAN without spin–orbit coupling or phonons, as the bare bands' conductivity masses, averaged over each edge's carriers at 300 K", "program": "The DFT code and BoltzTraP2 26.3.1", "known_error": "We have no test on bands as narrow as its holes', whose masses depend strongly on the functional, and whose real carriers often hop as small polarons, while in our tests the electrons' masses of 12 semiconductors were 8% off HSE06's."}, "notes": ["A carrier's mass is the harmonic mean over directions.", "The distance to the next band is the least at one k-point, among the states within 0.1 eV of the edge.", "Coordinates of k are in the reciprocal axes of the conventional cell.", "The remaining notes are on the crystal's structure and ground state.", "Without spin–orbit coupling, the gap in r²SCAN of a halide of Tl or Pb is typically about 10% too narrow."], "values": {"electron_mass_mₑ": 1.7, "electron_masses_by_direction_mₑ": {"along c": 0.96, "along a": 1.8, "along b": 6.2}, "electron_density_of_states_mass_mₑ": 2.8, "effective_density_of_conduction_states_at_300_K_per_cm3": 1.2e+20, "conduction_bottom_at": "Γ", "distance_to_the_next_conduction_band_eV": 1.55, "hole_mass_mₑ": 4.9, "hole_masses_by_direction_mₑ": {"along c": 3.8, "along b": 3.8, "along a": 12}, "hole_density_of_states_mass_mₑ": 5.8, "effective_density_of_valence_states_at_300_K_per_cm3": 3.5e+20, "valence_top_at": "zone-boundary point k = (0, 1, 0.5)", "distance_to_the_next_valence_band_eV": 1.06}, "structure": {"cell": {"a": 6.678, "b": 10.991, "c": 4.168}, "sites": [["Tl", "2a", 0, 0, 0], ["In", "4j", 0, 0.308, 0.5], ["F", "2c", 0.5, 0, 0.5], ["F", "4i", 0, 0.2983, 0], ["F", "8q", 0.1889, 0.1453, 0.5]], "relaxed_in": "r²SCAN", "starting_structure": "a calculated one from the Alexandria database"}, "ground_state": {"method": "r²SCAN", "program": "dft", "energy_above_hull_meV_per_atom": 0, "magnetic_order": "none"}, "run_times": {"this_property": ["r²SCAN single point with band energies, 2 runs (10 atoms, 72 k-points): 5 s (bands at 1 k-point) and 11 s (bands at 69 k-points) on 4 vCPUs (Intel Xeon).", "r²SCAN single point with band energies, 4 runs (10 atoms, 72 k-points): from 4 s (bands at 290 k-points) to 10 s (bands at 320 k-points) on 16 vCPUs (AMD EPYC), summing to 31 s.", "BoltzTraP2, band interpolation and Boltzmann transport (10 atoms, 2 bands, 575 irreducible k-points): 6 s on 4 vCPUs (AMD EPYC).", "Together these used 9.7 vCPU-minutes."]}}